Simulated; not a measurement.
{"formula": "NaSCN", "space_group": "Pnma", "property": "effective masses", "method": {"name": "r²SCAN without spin–orbit coupling or phonons, as the bare bands' conductivity masses, averaged over each edge's carriers at 300 K", "program": "The DFT code and BoltzTraP2 26.3.1", "known_error": "In our tests against HSE06 with spin–orbit coupling, r²SCAN's mean masses were 8% off for the electrons of 12 semiconductors and 13% off for the holes of nine, which were mostly too light."}, "notes": ["A carrier's mass is the harmonic mean over directions.", "The distance to the next band is the least at one k-point, among the states within 0.1 eV of the edge.", "Coordinates of k are in the reciprocal axes of the conventional cell.", "The remaining notes are on the crystal's structure and ground state.", "The gap in r²SCAN is typically 20 to 30% too narrow, by our tests."], "caution": "The crystal's structure or ground state is in some doubt; see the notes after the results.", "structure": {"cell": {"a": 13.343, "b": 4.019, "c": 5.614}, "sites": [["Na", "4c", 0.1047, 0.25, 0.0597], ["C", "4c", 0.3844, 0.25, 0.1244], ["N", "4c", 0.4338, 0.25, 0.2985], ["S", "4c", 0.3145, 0.25, 0.8867]], "relaxed_in": "r²SCAN", "starting_structure": "a measured one from the Crystallography Open Database"}, "values": {"electron_mass_mₑ": 1.5, "electron_masses_by_direction_mₑ": {"along c": 0.71, "along b": 2.1, "along a": 6.3}, "electron_density_of_states_mass_mₑ": 3.2, "effective_density_of_conduction_states_at_300_K_per_cm3": 1.4e+20, "conduction_bottom_at": "near k = (0.08, 0, 0.47)", "distance_to_the_next_conduction_band_eV": 0.0, "hole_mass_mₑ": 2.1, "hole_masses_by_direction_mₑ": {"along b": 0.82, "along c": 6.5, "along a": 11}, "hole_density_of_states_mass_mₑ": 4.3, "effective_density_of_valence_states_at_300_K_per_cm3": 2.2e+20, "valence_top_at": "Γ", "distance_to_the_next_valence_band_eV": 0.0}, "ground_state": {"method": "r²SCAN", "program": "dft", "energy_above_hull_meV_per_atom": 60, "magnetic_order": "none"}, "notes_on_the_results": {"notes": ["The remaining notes are on the crystal's structure and ground state.", "Learned potentials relaxed some other structures of this formula and put them higher, and DFT didn't calculate them, so one may still be lower."]}, "run_times": {"this_property": ["r²SCAN single point with band energies, 5 runs (16 atoms, 32 k-points): from 9 s (bands at 2 k-points) to 59 s (bands at 320 k-points) on 4 vCPUs, summing to 2.1 min.", "r²SCAN single point with band energies (16 atoms, 32 k-points, bands at 221 k-points): 3 s on one H100 GPU.", "r²SCAN single point with band energies (16 atoms, 32 k-points, bands at 239 k-points): 13 s on 16 vCPUs (AMD EPYC).", "BoltzTraP2, band interpolation and Boltzmann transport (16 atoms, 10 bands, 556 irreducible k-points): 26 s on 4 vCPUs (AMD EPYC).", "Together these used 13 vCPU-minutes and 3 s of an H100."]}}